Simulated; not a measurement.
{"formula": "Cr2GeTe6", "space_group": "P-31m", "property": "Bader charges", "method": {"name": "r²SCAN+rVV10, with Bader's analysis of the density", "program": "our DFT code", "known_error": "In our tests on over 100 crystals, our DFT code's and VASP's mean charges of an element differed by 0.01 e in the median, and by about 0.3 e at most, in perchlorates, where our DFT code's match a calculation with all the electrons."}, "notes": ["A Bader charge is not an oxidation state: in a salt it's usually smaller, and in an alloy it also counts how the atoms share the space.", "Our own script averages the atoms' charges, and gives any maximum of the density on a bond between two like atoms of a non-metal or metalloid to those atoms.", "Electrons between the atoms, as in an electride, count as an atom's unless the density has a maximum there.", "The values leave out spin–orbit coupling.", "The remaining notes are on the crystal's structure and ground state.", "r²SCAN+rVV10 can give a metal moments that are too large, or that the real one lacks, and can choose the wrong order."], "caution": "The crystal's structure or ground state is in some doubt; see the notes after the results.", "values": {"mean_charges_e": {"Cr": 0.94, "Ge": 0.33, "Te": -0.37}, "mean_basin_volumes_Å3": {"Cr": 12.2, "Ge": 19.1, "Te": 32.2}}, "structure": {"cell": {"a": 7.002, "c": 5.579}, "sites": [["Cr", "2c", "1/3", "2/3", 0], ["Ge", "1a", 0, 0, 0], ["Te", "6k", 0.3508, 0, 0.2643]], "relaxed_in": "r²SCAN+rVV10", "starting_structure": "a calculated one from the Alexandria database"}, "ground_state": {"method": "r²SCAN+rVV10", "program": "our DFT code", "energy_above_hull_meV_per_atom": 62, "magnetic_order": "antiferromagnetic"}, "notes_on_the_results": {"notes": ["The remaining notes are on the crystal's structure and ground state.", "The Cr ions lie on a symmetry axis and, by a rough count from the net moment, may have their d level partly filled. Uniform strains that split it led to no clearly lower state, but no run started from a Jahn–Teller distortion that alternates from ion to ion. So r²SCAN+rVV10 could have missed a gap that needs such a distortion, or an order of the orbitals or charges."]}, "run_times": {"this_property": ["Our DFT code, r²SCAN+rVV10 single point with Bader charges (18 atoms, 245 k-points, spin-polarised): 47 s on 16 vCPUs (AMD EPYC)."]}}